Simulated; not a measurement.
{"material": "amorphous Al₀.₅Ta₀.₅O₁.₄₅N₀.₃₆ on GaN", "family": "amorphous insulators on GaN and silicon carbide", "design": {"channel": "GaN", "host": "Al", "guest": "Ta", "share": 0.5, "nitrogen": 0.2}, "what": "one periodic stack of amorphous Al₀.₅Ta₀.₅O₁.₄₅N₀.₃₆ and GaN(0001), with two interfaces", "formula": "Al20Ga120Ta20H18N136O65", "method": "Quenched from the melt with the learned potential PET-MAD, and partly relaxed in r²SCAN with the channel's inner planes held. The barriers use this stack's line-up, HSE06 edges for the channel, and dielectric-dependent PBE0 edges for the vibrating glass. The channel is two mirrored halves, whose backs are capped with hydrogen and face each other across a gap.", "check_against_measurements": {"summary": "Barriers for holes were compared with 18 photoemission values from three groups, mostly of simple oxides on GaN. A change of insulator within one group's values was 0.63 eV off, against 1.03 eV for predicting no change, but among the metal oxides alone it was hardly better than predicting no change. Barriers for electrons failed the same check (1.6 eV off, no better than no change), and oxynitrides, the interface's own dipole and the other properties are unchecked.", "properties": {"barrier for holes": {"bar": "missed, with an error in a change of 0.63 eV, where 0.5 was allowed and predicting no change gives 1.03", "least_change_taken_as_resolved": "0.65 eV"}}, "failed": {"barrier for electrons": "an error in a change of 1.63 eV, against a bar of 0.50 and 1.60 for predicting no change"}}, "caveats": ["The hybrid's gaps of these glasses can miss those of real films by about 2 eV either way. Silica's is 9.9 eV against a measured 8.9 (Afanas'ev and Stesmans, 2000), and MgO's barriers on GaN are 2.3 eV for holes and 0.1 for electrons, against a measured 1.2 and 2.8 (Supardan and colleagues, 2019)."], "caution": "Some of these results are doubtful; see the notes after them.", "against_photoemission": "This very pair wasn't compared. In the check's Al₂O₃ on GaN, the insulator's conduction edge over the channel's valence edge is 0.13 eV above the median of 3 series of measurements (whose values span 0.8 eV), and the barrier for holes is within 0.1 eV of the median of 2 series of measurements (whose values span 0.8 eV). In the check's Al₀.₆₄Ti₀.₃₆O₁.₆₈ on GaN, the insulator's conduction edge over the channel's valence edge is 1.55 eV above one group's measured value, and the barrier for holes is 0.66 eV above one group's measured value. In the check's Ta₂O₅ on GaN, the insulator's conduction edge over the channel's valence edge is 0.78 eV above one group's measured value, and the barrier for holes is 0.44 eV above one group's measured value. Nitrogen moves the valence edge, and this design may miss by another amount.", "quench_ps": 13.8, "barriers_ev": {"electrons": 1.464, "holes": 0.15}, "r2scan_gap_at_one_k_point_ev": 1.564, "largest_force_left_ev_angstrom": 0.042, "structure_from_learned_potential": {"lattice_angstrom": [[9.567, 5.524, 0.0], [-9.567, 5.524, 0.0], [0.0, 0.0, 46.378]], "sites_fractional": [["Ga", 0.0027, 0.5058, 0.6052], ["Ga", 0.1651, 0.8288, 0.602], ["Ga", 0.0001, 0.0061, 0.6045], ["Ga", 0.1698, 0.3386, 0.6043], ["Ga", 0.3402, 0.6706, 0.6057], ["Ga", 0.3292, 0.1643, 0.6031], ["Ga", 0.5022, 0.4991, 0.6055], ["Ga", 0.6678, 0.8384, 0.6043], ["Ga", 0.4959, 0.999, 0.6048], ["Ga", 0.667, 0.3353, 0.6042], ["Ga", 0.835, 0.6736, 0.6099], ["Ga", 0.8351, 0.168, 0.606], ["N", 0.1713, 0.664, 0.5903], ["N", 0.3317, 0.9993, 0.59], ["N", 0.1669, 0.1709, 0.5899], ["N", 0.3382, 0.5039, 0.5909], ["N", 0.5009, 0.8364, 0.5906], ["N", 0.4984, 0.3314, 0.5909], ["N", 0.6692, 0.6694, 0.5928], ["N", 0.8334, 0.0037, 0.5903], ["N", 0.6666, 0.1667, 0.5926], ["N", 0.8351, 0.5068, 0.5925], ["N", 0.998, 0.8354, 0.5921], ["N", 0.999, 0.3362, 0.5916], ["Ga", 0.1677, 0.6654, 0.5486], ["Ga", 0.3336, 0.0001, 0.5483], ["Ga", 0.1664, 0.1672, 0.5485], ["Ga", 0.3342, 0.5007, 0.5491], ["Ga", 0.4998, 0.8333, 0.5489], ["Ga", 0.4996, 0.3333, 0.5488], ["Ga", 0.6677, 0.667, 0.55], ["Ga", 0.8334, 0.0008, 0.5488], ["Ga", 0.6669, 0.1664, 0.5495], ["Ga", 0.8342, 0.502, 0.5498], ["Ga", 0.9984, 0.8331, 0.5495], ["Ga", 0.9997, 0.3335, 0.5494], ["N", 0.0, 0.5, 0.5352], ["N", 0.1667, 0.8333, 0.5352], ["N", 0.0, 0.0, 0.5352], ["N", 0.1667, 0.3333, 0.5352], ["N", 0.3333, 0.6667, 0.5352], ["N", 0.3333, 0.1667, 0.5352], ["N", 0.5, 0.5, 0.5352], ["N", 0.6667, 0.8333, 0.5352], ["N", 0.5, 0.0, 0.5352], ["N", 0.6667, 0.3333, 0.5352], ["N", 0.8333, 0.6667, 0.5352], ["N", 0.8333, 0.1667, 0.5352], ["Ga", 0.0, 0.5, 0.493], ["Ga", 0.1667, 0.8333, 0.493], ["Ga", 0.0, 0.0, 0.493], ["Ga", 0.1667, 0.3333, 0.493], ["Ga", 0.3333, 0.6667, 0.493], ["Ga", 0.3333, 0.1667, 0.493], ["Ga", 0.5, 0.5, 0.493], ["Ga", 0.6667, 0.8333, 0.493], ["Ga", 0.5, 0.0, 0.493], ["Ga", 0.6667, 0.3333, 0.493], ["Ga", 0.8333, 0.6667, 0.493], ["Ga", 0.8333, 0.1667, 0.493], ["N", 0.1667, 0.6667, 0.4792], ["N", 0.3333, 1.0, 0.4792], ["N", 0.1667, 0.1667, 0.4792], ["N", 0.3333, 0.5, 0.4792], ["N", 0.5, 0.8333, 0.4792], ["N", 0.5, 0.3333, 0.4792], ["N", 0.6667, 0.6667, 0.4792], ["N", 0.8333, 1.0, 0.4792], ["N", 0.6667, 0.1667, 0.4792], ["N", 0.8333, 0.5, 0.4792], ["N", 0.0, 0.8333, 0.4792], ["N", 1.0, 0.3333, 0.4792], ["Ga", 0.1667, 0.6667, 0.437], ["Ga", 0.3333, 1.0, 0.437], ["Ga", 0.1667, 0.1667, 0.437], ["Ga", 0.3333, 0.5, 0.437], ["Ga", 0.5, 0.8333, 0.437], ["Ga", 0.5, 0.3333, 0.437], ["Ga", 0.6667, 0.6667, 0.437], ["Ga", 0.8333, 1.0, 0.437], ["Ga", 0.6667, 0.1667, 0.437], ["Ga", 0.8333, 0.5, 0.437], ["Ga", 0.0, 0.8333, 0.437], ["Ga", 1.0, 0.3333, 0.437], ["N", 0.0, 0.5, 0.4232], ["N", 0.1667, 0.8333, 0.4232], ["N", 0.0, 0.0, 0.4232], ["N", 0.1667, 0.3333, 0.4232], ["N", 0.3333, 0.6667, 0.4232], ["N", 0.3333, 0.1667, 0.4232], ["N", 0.5, 0.5, 0.4232], ["N", 0.6667, 0.8333, 0.4232], ["N", 0.5, 0.0, 0.4232], ["N", 0.6667, 0.3333, 0.4232], ["N", 0.8333, 0.6667, 0.4232], ["N", 0.8333, 0.1667, 0.4232], ["Ga", 0.0, 0.5, 0.381], ["Ga", 0.1667, 0.8333, 0.381], ["Ga", 0.0, 0.0, 0.381], ["Ga", 0.1667, 0.3333, 0.381], ["Ga", 0.3333, 0.6667, 0.381], ["Ga", 0.3333, 0.1667, 0.381], ["Ga", 0.5, 0.5, 0.381], ["Ga", 0.6667, 0.8333, 0.381], ["Ga", 0.5, 0.0, 0.381], ["Ga", 0.6667, 0.3333, 0.381], ["Ga", 0.8333, 0.6667, 0.381], ["Ga", 0.8333, 0.1667, 0.381], ["N", 0.1667, 0.6667, 0.3672], ["N", 0.3333, 1.0, 0.3672], ["N", 0.1667, 0.1667, 0.3672], ["N", 0.3333, 0.5, 0.3672], ["N", 0.5, 0.8333, 0.3672], ["N", 0.5, 0.3333, 0.3672], ["N", 0.6667, 0.6667, 0.3672], ["N", 0.8333, 1.0, 0.3672], ["N", 0.6667, 0.1667, 0.3672], ["N", 0.8333, 0.5, 0.3672], ["N", 0.0, 0.8333, 0.3672], ["N", 1.0, 0.3333, 0.3672], ["H", 0.3333, 1.0, 0.3452], ["H", 0.1667, 0.1667, 0.3452], ["H", 0.3333, 0.5, 0.3452], ["H", 0.5, 0.8333, 0.3452], ["H", 0.6667, 0.6667, 0.3452], ["H", 0.6667, 0.1667, 0.3452], ["H", 0.8333, 0.5, 0.3452], ["H", 0.0, 0.8333, 0.3452], ["H", 1.0, 0.3333, 0.3452], ["Ga", 0.0084, 0.4995, 0.999], ["Ga", 0.1704, 0.8368, 0.0013], ["Ga", 0.0001, 0.0041, 0.0011], ["Ga", 0.1705, 0.3358, 0.0006], ["Ga", 0.3369, 0.6689, 0.0055], ["Ga", 0.3335, 0.1704, 0.9986], ["Ga", 0.5087, 0.5071, 0.998], ["Ga", 0.6692, 0.8336, 0.0004], ["Ga", 0.5016, 0.0028, 0.0013], ["Ga", 0.6664, 0.331, 0.002], ["Ga", 0.8413, 0.6617, 0.9965], ["Ga", 0.8332, 0.1697, 0.0018], ["N", 0.1679, 0.6689, 0.0149], ["N", 0.334, 0.0043, 0.0139], ["N", 0.1682, 0.1674, 0.0141], ["N", 0.3412, 0.5003, 0.0146], ["N", 0.5059, 0.8387, 0.0145], ["N", 0.4996, 0.3373, 0.0132], ["N", 0.6757, 0.6684, 0.0124], ["N", 0.8332, 0.9995, 0.0147], ["N", 0.6651, 0.167, 0.0154], ["N", 0.8387, 0.4967, 0.0133], ["N", 0.9992, 0.8339, 0.0123], ["N", 0.004, 0.3349, 0.0142], ["Ga", 0.1655, 0.6665, 0.0567], ["Ga", 0.3333, 0.001, 0.056], ["Ga", 0.1673, 0.1668, 0.0561], ["Ga", 0.3349, 0.4986, 0.0565], ["Ga", 0.5021, 0.8353, 0.0567], ["Ga", 0.4993, 0.334, 0.0556], ["Ga", 0.6682, 0.6664, 0.0552], ["Ga", 0.8333, 0.9998, 0.0564], ["Ga", 0.6665, 0.1669, 0.0568], ["Ga", 0.8345, 0.5, 0.0556], ["Ga", 0.9988, 0.8328, 0.0554], ["Ga", 0.0007, 0.3341, 0.0561], ["N", 0.0, 0.5, 0.0698], ["N", 0.1667, 0.8333, 0.0698], ["N", 0.0, 0.0, 0.0698], ["N", 0.1667, 0.3333, 0.0698], ["N", 0.3333, 0.6667, 0.0698], ["N", 0.3333, 0.1667, 0.0698], ["N", 0.5, 0.5, 0.0698], ["N", 0.6667, 0.8333, 0.0698], ["N", 0.5, 0.0, 0.0698], ["N", 0.6667, 0.3333, 0.0698], ["N", 0.8333, 0.6667, 0.0698], ["N", 0.8333, 0.1667, 0.0698], ["Ga", 0.0, 0.5, 0.112], ["Ga", 0.1667, 0.8333, 0.112], ["Ga", 0.0, 0.0, 0.112], ["Ga", 0.1667, 0.3333, 0.112], ["Ga", 0.3333, 0.6667, 0.112], ["Ga", 0.3333, 0.1667, 0.112], ["Ga", 0.5, 0.5, 0.112], ["Ga", 0.6667, 0.8333, 0.112], ["Ga", 0.5, 0.0, 0.112], ["Ga", 0.6667, 0.3333, 0.112], ["Ga", 0.8333, 0.6667, 0.112], ["Ga", 0.8333, 0.1667, 0.112], ["N", 0.1667, 0.6667, 0.1258], ["N", 0.3333, 1.0, 0.1258], ["N", 0.1667, 0.1667, 0.1258], ["N", 0.3333, 0.5, 0.1258], ["N", 0.5, 0.8333, 0.1258], ["N", 0.5, 0.3333, 0.1258], ["N", 0.6667, 0.6667, 0.1258], ["N", 0.8333, 1.0, 0.1258], ["N", 0.6667, 0.1667, 0.1258], ["N", 0.8333, 0.5, 0.1258], ["N", 0.0, 0.8333, 0.1258], ["N", 1.0, 0.3333, 0.1258], ["Ga", 0.1667, 0.6667, 0.168], ["Ga", 0.3333, 1.0, 0.168], ["Ga", 0.1667, 0.1667, 0.168], ["Ga", 0.3333, 0.5, 0.168], ["Ga", 0.5, 0.8333, 0.168], ["Ga", 0.5, 0.3333, 0.168], ["Ga", 0.6667, 0.6667, 0.168], ["Ga", 0.8333, 1.0, 0.168], ["Ga", 0.6667, 0.1667, 0.168], ["Ga", 0.8333, 0.5, 0.168], ["Ga", 0.0, 0.8333, 0.168], ["Ga", 1.0, 0.3333, 0.168], ["N", 0.0, 0.5, 0.1818], ["N", 0.1667, 0.8333, 0.1818], ["N", 0.0, 0.0, 0.1818], ["N", 0.1667, 0.3333, 0.1818], ["N", 0.3333, 0.6667, 0.1818], ["N", 0.3333, 0.1667, 0.1818], ["N", 0.5, 0.5, 0.1818], ["N", 0.6667, 0.8333, 0.1818], ["N", 0.5, 0.0, 0.1818], ["N", 0.6667, 0.3333, 0.1818], ["N", 0.8333, 0.6667, 0.1818], ["N", 0.8333, 0.1667, 0.1818], ["Ga", 0.0, 0.5, 0.224], ["Ga", 0.1667, 0.8333, 0.224], ["Ga", 0.0, 0.0, 0.224], ["Ga", 0.1667, 0.3333, 0.224], ["Ga", 0.3333, 0.6667, 0.224], ["Ga", 0.3333, 0.1667, 0.224], ["Ga", 0.5, 0.5, 0.224], ["Ga", 0.6667, 0.8333, 0.224], ["Ga", 0.5, 0.0, 0.224], ["Ga", 0.6667, 0.3333, 0.224], ["Ga", 0.8333, 0.6667, 0.224], ["Ga", 0.8333, 0.1667, 0.224], ["N", 0.1667, 0.6667, 0.2378], ["N", 0.3333, 1.0, 0.2378], ["N", 0.1667, 0.1667, 0.2378], ["N", 0.3333, 0.5, 0.2378], ["N", 0.5, 0.8333, 0.2378], ["N", 0.5, 0.3333, 0.2378], ["N", 0.6667, 0.6667, 0.2378], ["N", 0.8333, 1.0, 0.2378], ["N", 0.6667, 0.1667, 0.2378], ["N", 0.8333, 0.5, 0.2378], ["N", 0.0, 0.8333, 0.2378], ["N", 1.0, 0.3333, 0.2378], ["H", 0.3333, 1.0, 0.2598], ["H", 0.1667, 0.1667, 0.2598], ["H", 0.3333, 0.5, 0.2598], ["H", 0.5, 0.8333, 0.2598], ["H", 0.6667, 0.6667, 0.2598], ["H", 0.6667, 0.1667, 0.2598], ["H", 0.8333, 0.5, 0.2598], ["H", 0.0, 0.8333, 0.2598], ["H", 1.0, 0.3333, 0.2598], ["O", 0.1154, 0.7654, 0.8171], ["O", 0.3834, 0.8165, 0.6938], ["O", 0.452, 0.9672, 0.6441], ["Ta", 0.2743, 0.3827, 0.8683], ["Al", 0.6043, 0.7009, 0.9332], ["Ta", 0.575, 0.3295, 0.871], ["O", 0.4341, 0.6418, 0.9168], ["O", 0.4989, 0.2061, 0.7465], ["Ta", 0.3668, 0.194, 0.7195], ["N", 0.8372, 0.673, 0.6523], ["N", 0.1067, 0.645, 0.7044], ["O", 0.3067, 0.5638, 0.8657], ["Al", 0.5776, 0.8914, 0.7243], ["Al", 0.2187, 0.2016, 0.8104], ["N", 0.5222, 0.1335, 0.8575], ["O", 0.262, 0.638, 0.7991], ["O", 0.2795, 0.1177, 0.642], ["Ta", 0.9687, 0.4747, 0.7262], ["O", 0.2662, 0.8063, 0.8709], ["N", 0.3203, 0.1729, 0.9561], ["O", 0.259, 0.0246, 0.8443], ["O", 0.7526, 0.7535, 0.9094], ["O", 0.8324, 0.4971, 0.6912], ["N", 0.7284, 0.4189, 0.847], ["Al", 0.3022, 0.9813, 0.6595], ["O", 0.9185, 0.7657, 0.7112], ["O", 0.6403, 0.1616, 0.9131], ["Al", 0.819, 0.0177, 0.9487], ["Al", 0.3552, 0.7177, 0.8876], ["Al", 0.0133, 0.3515, 0.6583], ["O", 0.5235, 0.3776, 0.6985], ["O", 0.8892, 0.9526, 0.6906], ["N", 0.148, 0.8845, 0.6861], ["Ta", 0.0396, 0.673, 0.9386], ["N", 0.1834, 0.3452, 0.9598], ["O", 0.4763, 0.0188, 0.9618], ["Al", 0.1014, 0.9155, 0.8258], ["Ta", 0.8822, 0.0204, 0.7677], ["Al", 0.1614, 0.1742, 0.657], ["N", 0.7195, 0.0143, 0.7515], ["O", 0.6268, 0.3193, 0.9624], ["O", 0.196, 0.6351, 0.9145], ["Ta", 0.5094, 0.5438, 0.7238], ["Ta", 0.2663, 0.856, 0.7172], ["Al", 0.845, 0.6875, 0.7457], ["N", 0.1077, 0.4467, 0.7479], ["O", 0.7849, 0.2965, 0.7362], ["O", 0.3967, 0.0852, 0.6919], ["O", 0.8046, 0.1494, 0.964], ["O", 0.57, 0.5494, 0.9561], ["N", 0.1755, 0.1731, 0.6968], ["O", 0.6728, 0.8819, 0.643], ["O", 0.2263, 0.3516, 0.7969], ["Ta", 0.0256, 0.6837, 0.672], ["Ta", 0.6716, 0.4765, 0.6708], ["O", 0.8865, 0.9647, 0.8613], ["O", 0.6566, 0.3498, 0.6435], ["Ta", 0.8813, 0.381, 0.844], ["O", 0.8705, 0.8451, 0.7627], ["O", 0.0901, 0.0311, 0.8029], ["O", 0.8802, 0.0796, 0.8053], ["O", 0.3641, 0.0618, 0.9069], ["Ta", 0.4663, 0.1185, 0.8161], ["Ta", 0.1682, 0.1816, 0.9389], ["O", 0.4782, 0.9712, 0.737], ["Al", 0.0936, 0.7148, 0.8557], ["Ta", 0.4869, 0.1531, 0.9378], ["Ta", 0.1496, 0.3236, 0.7184], ["Al", 0.3503, 0.5038, 0.6588], ["O", 0.153, 0.8213, 0.9613], ["O", 0.2115, 0.0164, 0.7339], ["O", 0.0677, 0.5225, 0.9591], ["O", 0.5238, 0.884, 0.8839], ["O", 0.6342, 0.1815, 0.7941], ["O", 0.2255, 0.3361, 0.9077], ["Ta", 0.6382, 0.1453, 0.7539], ["Ta", 0.9265, 0.8705, 0.8901], ["O", 0.3867, 0.2235, 0.8054], ["O", 0.0158, 0.5387, 0.8639], ["O", 0.3257, 0.4836, 0.6966], ["O", 0.6396, 0.6376, 0.6903], ["O", 0.0087, 0.7505, 0.9053], ["Al", 0.503, 0.8541, 0.6633], ["O", 0.6847, 0.844, 0.9593], ["N", 0.9697, 0.3927, 0.8089], ["O", 0.3905, 0.6746, 0.6454], ["O", 0.0679, 0.0333, 0.9087], ["O", 0.3548, 0.3623, 0.7389], ["O", 0.6093, 0.3844, 0.9113], ["O", 0.384, 0.9405, 0.8024], ["O", 0.6615, 0.5736, 0.7459], ["Al", 0.8105, 0.7729, 0.6829], ["O", 0.0328, 0.1602, 0.7463], ["O", 0.494, 0.4835, 0.6455], ["N", 0.179, 0.3491, 0.6454], ["O", 0.3539, 0.6578, 0.9667], ["O", 0.1686, 0.8014, 0.6409], ["Al", 0.9331, 0.1178, 0.8413], ["O", 0.8587, 0.187, 0.6472], ["Ta", 0.6857, 0.0629, 0.8875], ["Al", 0.6793, 0.4801, 0.9438], ["Al", 0.3469, 0.9926, 0.8721], ["O", 0.5167, 0.7121, 0.7323], ["O", 0.9953, 0.0459, 0.6429], ["Al", 0.2424, 0.7807, 0.7913], ["O", 0.9977, 0.812, 0.8561], ["O", 0.9931, 0.0461, 0.9606], ["O", 0.2146, 0.7867, 0.7547], ["O", 0.9195, 0.5794, 0.7509], ["O", 0.1295, 0.2286, 0.8454], ["O", 0.7957, 0.023, 0.9117], ["O", 0.0155, 0.5094, 0.646], ["Al", 0.0651, 0.975, 0.7064], ["Al", 0.8092, 0.0189, 0.6654], ["N", 0.8583, 0.6108, 0.9564], ["Ta", 0.2491, 0.5294, 0.9399], ["Ta", 0.1398, 0.4546, 0.7887], ["N", 0.0143, 0.3412, 0.6973], ["N", 0.8331, 0.1933, 0.8601], ["O", 0.6493, 0.9545, 0.6892], ["N", 0.4359, 0.3788, 0.8616]]}, "structure_after_r2scan": {"lattice_angstrom": [[9.567, 5.524, 0.0], [-9.567, 5.524, 0.0], [0.0, 0.0, 46.378]], "sites_fractional": [["Ga", 0.0004, 0.503, 0.6052], ["Ga", 0.1626, 0.8264, 0.6026], ["Ga", 0.9978, 0.0031, 0.6044], ["Ga", 0.1676, 0.336, 0.604], ["Ga", 0.3384, 0.668, 0.6057], ["Ga", 0.3278, 0.1619, 0.6032], ["Ga", 0.4996, 0.4964, 0.6053], ["Ga", 0.6662, 0.8356, 0.6042], ["Ga", 0.4936, 0.9961, 0.605], ["Ga", 0.665, 0.3326, 0.6038], ["Ga", 0.8317, 0.6687, 0.6094], ["Ga", 0.8329, 0.1651, 0.6059], ["N", 0.1696, 0.6624, 0.5906], ["N", 0.3296, 0.9966, 0.5901], ["N", 0.1653, 0.1682, 0.5899], ["N", 0.3361, 0.5018, 0.5908], ["N", 0.4992, 0.8341, 0.5906], ["N", 0.4965, 0.329, 0.5907], ["N", 0.6667, 0.6666, 0.5925], ["N", 0.8317, 0.0014, 0.5902], ["N", 0.6644, 0.1638, 0.5925], ["N", 0.8331, 0.5036, 0.5921], ["N", 0.9959, 0.8326, 0.5921], ["N", 0.9968, 0.3335, 0.5915], ["Ga", 0.1675, 0.6654, 0.5489], ["Ga", 0.3332, 0.9997, 0.5486], ["Ga", 0.1663, 0.167, 0.5486], ["Ga", 0.334, 0.5006, 0.5491], ["Ga", 0.4996, 0.8332, 0.549], ["Ga", 0.4992, 0.333, 0.5489], ["Ga", 0.6674, 0.6667, 0.5499], ["Ga", 0.8332, 0.0006, 0.5488], ["Ga", 0.6666, 0.1659, 0.5496], ["Ga", 0.8339, 0.5017, 0.5498], ["Ga", 0.9982, 0.8328, 0.5496], ["Ga", 0.9994, 0.3334, 0.5494], ["N", 0.0, 0.5, 0.5352], ["N", 0.1667, 0.8333, 0.5352], ["N", 0.0, 0.0, 0.5352], ["N", 0.1667, 0.3333, 0.5352], ["N", 0.3333, 0.6667, 0.5352], ["N", 0.3333, 0.1667, 0.5352], ["N", 0.5, 0.5, 0.5352], ["N", 0.6667, 0.8333, 0.5352], ["N", 0.5, 0.0, 0.5352], ["N", 0.6667, 0.3333, 0.5352], ["N", 0.8333, 0.6667, 0.5352], ["N", 0.8333, 0.1667, 0.5352], ["Ga", 0.0, 0.5, 0.493], ["Ga", 0.1667, 0.8333, 0.493], ["Ga", 0.0, 0.0, 0.493], ["Ga", 0.1667, 0.3333, 0.493], ["Ga", 0.3333, 0.6667, 0.493], ["Ga", 0.3333, 0.1667, 0.493], ["Ga", 0.5, 0.5, 0.493], ["Ga", 0.6667, 0.8333, 0.493], ["Ga", 0.5, 0.0, 0.493], ["Ga", 0.6667, 0.3333, 0.493], ["Ga", 0.8333, 0.6667, 0.493], ["Ga", 0.8333, 0.1667, 0.493], ["N", 0.1667, 0.6667, 0.4792], ["N", 0.3333, 1.0, 0.4792], ["N", 0.1667, 0.1667, 0.4792], ["N", 0.3333, 0.5, 0.4792], ["N", 0.5, 0.8333, 0.4792], ["N", 0.5, 0.3333, 0.4792], ["N", 0.6667, 0.6667, 0.4792], ["N", 0.8333, 1.0, 0.4792], ["N", 0.6667, 0.1667, 0.4792], ["N", 0.8333, 0.5, 0.4792], ["N", 0.0, 0.8333, 0.4792], ["N", 1.0, 0.3333, 0.4792], ["Ga", 0.1667, 0.6667, 0.437], ["Ga", 0.3333, 1.0, 0.437], ["Ga", 0.1667, 0.1667, 0.437], ["Ga", 0.3333, 0.5, 0.437], ["Ga", 0.5, 0.8333, 0.437], ["Ga", 0.5, 0.3333, 0.437], ["Ga", 0.6667, 0.6667, 0.437], ["Ga", 0.8333, 1.0, 0.437], ["Ga", 0.6667, 0.1667, 0.437], ["Ga", 0.8333, 0.5, 0.437], ["Ga", 0.0, 0.8333, 0.437], ["Ga", 1.0, 0.3333, 0.437], ["N", 0.0, 0.5, 0.4232], ["N", 0.1667, 0.8333, 0.4232], ["N", 0.0, 0.0, 0.4232], ["N", 0.1667, 0.3333, 0.4232], ["N", 0.3333, 0.6667, 0.4232], ["N", 0.3333, 0.1667, 0.4232], ["N", 0.5, 0.5, 0.4232], ["N", 0.6667, 0.8333, 0.4232], ["N", 0.5, 0.0, 0.4232], ["N", 0.6667, 0.3333, 0.4232], ["N", 0.8333, 0.6667, 0.4232], ["N", 0.8333, 0.1667, 0.4232], ["Ga", 0.0, 0.5, 0.381], ["Ga", 0.1667, 0.8333, 0.381], ["Ga", 0.0, 0.0, 0.381], ["Ga", 0.1667, 0.3333, 0.381], ["Ga", 0.3333, 0.6667, 0.381], ["Ga", 0.3333, 0.1667, 0.381], ["Ga", 0.5, 0.5, 0.381], ["Ga", 0.6667, 0.8333, 0.381], ["Ga", 0.5, 0.0, 0.381], ["Ga", 0.6667, 0.3333, 0.381], ["Ga", 0.8333, 0.6667, 0.381], ["Ga", 0.8333, 0.1667, 0.381], ["N", 0.1667, 0.6667, 0.3672], ["N", 0.3333, 1.0, 0.3672], ["N", 0.1667, 0.1667, 0.3672], ["N", 0.3333, 0.5, 0.3672], ["N", 0.5, 0.8333, 0.3672], ["N", 0.5, 0.3333, 0.3672], ["N", 0.6667, 0.6667, 0.3672], ["N", 0.8333, 1.0, 0.3672], ["N", 0.6667, 0.1667, 0.3672], ["N", 0.8333, 0.5, 0.3672], ["N", 0.0, 0.8333, 0.3672], ["N", 1.0, 0.3333, 0.3672], ["H", 0.3333, 1.0, 0.3452], ["H", 0.1667, 0.1667, 0.3452], ["H", 0.3333, 0.5, 0.3452], ["H", 0.5, 0.8333, 0.3452], ["H", 0.6667, 0.6667, 0.3452], ["H", 0.6667, 0.1667, 0.3452], ["H", 0.8333, 0.5, 0.3452], ["H", 0.0, 0.8333, 0.3452], ["H", 1.0, 0.3333, 0.3452], ["Ga", 0.0065, 0.4988, 0.9997], ["Ga", 0.1684, 0.836, 0.0007], ["Ga", 0.9978, 0.004, 0.0005], ["Ga", 0.1696, 0.3348, 0.999], ["Ga", 0.3359, 0.6701, 0.0059], ["Ga", 0.3326, 0.1692, 0.9982], ["Ga", 0.5073, 0.5066, 0.9983], ["Ga", 0.6684, 0.8336, 0.0002], ["Ga", 0.5017, 0.0036, 0.9999], ["Ga", 0.6654, 0.3303, 0.002], ["Ga", 0.8388, 0.6607, 0.9966], ["Ga", 0.8321, 0.1693, 0.0013], ["N", 0.1664, 0.6693, 0.0152], ["N", 0.3335, 0.003, 0.0134], ["N", 0.1672, 0.1673, 0.0136], ["N", 0.3391, 0.5003, 0.0142], ["N", 0.5058, 0.8398, 0.0143], ["N", 0.4982, 0.3367, 0.0133], ["N", 0.6745, 0.6687, 0.0127], ["N", 0.8319, 0.9995, 0.0146], ["N", 0.6643, 0.1664, 0.0153], ["N", 0.8374, 0.4965, 0.0136], ["N", 0.9982, 0.8342, 0.0121], ["N", 0.0041, 0.334, 0.014], ["Ga", 0.1652, 0.6668, 0.0568], ["Ga", 0.3335, 0.0009, 0.0557], ["Ga", 0.1671, 0.1669, 0.0557], ["Ga", 0.3343, 0.4982, 0.0562], ["Ga", 0.5024, 0.836, 0.0565], ["Ga", 0.4989, 0.3338, 0.0556], ["Ga", 0.6681, 0.6667, 0.0552], ["Ga", 0.8331, 0.9998, 0.0562], ["Ga", 0.6662, 0.1665, 0.0566], ["Ga", 0.8342, 0.4999, 0.0557], ["Ga", 0.9987, 0.833, 0.0552], ["Ga", 0.0008, 0.3337, 0.0559], ["N", 0.0, 0.5, 0.0698], ["N", 0.1667, 0.8333, 0.0698], ["N", 0.0, 0.0, 0.0698], ["N", 0.1667, 0.3333, 0.0698], ["N", 0.3333, 0.6667, 0.0698], ["N", 0.3333, 0.1667, 0.0698], ["N", 0.5, 0.5, 0.0698], ["N", 0.6667, 0.8333, 0.0698], ["N", 0.5, 0.0, 0.0698], ["N", 0.6667, 0.3333, 0.0698], ["N", 0.8333, 0.6667, 0.0698], ["N", 0.8333, 0.1667, 0.0698], ["Ga", 0.0, 0.5, 0.112], ["Ga", 0.1667, 0.8333, 0.112], ["Ga", 0.0, 0.0, 0.112], ["Ga", 0.1667, 0.3333, 0.112], ["Ga", 0.3333, 0.6667, 0.112], ["Ga", 0.3333, 0.1667, 0.112], ["Ga", 0.5, 0.5, 0.112], ["Ga", 0.6667, 0.8333, 0.112], ["Ga", 0.5, 0.0, 0.112], ["Ga", 0.6667, 0.3333, 0.112], ["Ga", 0.8333, 0.6667, 0.112], ["Ga", 0.8333, 0.1667, 0.112], ["N", 0.1667, 0.6667, 0.1258], ["N", 0.3333, 1.0, 0.1258], ["N", 0.1667, 0.1667, 0.1258], ["N", 0.3333, 0.5, 0.1258], ["N", 0.5, 0.8333, 0.1258], ["N", 0.5, 0.3333, 0.1258], ["N", 0.6667, 0.6667, 0.1258], ["N", 0.8333, 1.0, 0.1258], ["N", 0.6667, 0.1667, 0.1258], ["N", 0.8333, 0.5, 0.1258], ["N", 0.0, 0.8333, 0.1258], ["N", 1.0, 0.3333, 0.1258], ["Ga", 0.1667, 0.6667, 0.168], ["Ga", 0.3333, 1.0, 0.168], ["Ga", 0.1667, 0.1667, 0.168], ["Ga", 0.3333, 0.5, 0.168], ["Ga", 0.5, 0.8333, 0.168], ["Ga", 0.5, 0.3333, 0.168], ["Ga", 0.6667, 0.6667, 0.168], ["Ga", 0.8333, 1.0, 0.168], ["Ga", 0.6667, 0.1667, 0.168], ["Ga", 0.8333, 0.5, 0.168], ["Ga", 0.0, 0.8333, 0.168], ["Ga", 1.0, 0.3333, 0.168], ["N", 0.0, 0.5, 0.1818], ["N", 0.1667, 0.8333, 0.1818], ["N", 0.0, 0.0, 0.1818], ["N", 0.1667, 0.3333, 0.1818], ["N", 0.3333, 0.6667, 0.1818], ["N", 0.3333, 0.1667, 0.1818], ["N", 0.5, 0.5, 0.1818], ["N", 0.6667, 0.8333, 0.1818], ["N", 0.5, 0.0, 0.1818], ["N", 0.6667, 0.3333, 0.1818], ["N", 0.8333, 0.6667, 0.1818], ["N", 0.8333, 0.1667, 0.1818], ["Ga", 0.0, 0.5, 0.224], ["Ga", 0.1667, 0.8333, 0.224], ["Ga", 0.0, 0.0, 0.224], ["Ga", 0.1667, 0.3333, 0.224], ["Ga", 0.3333, 0.6667, 0.224], ["Ga", 0.3333, 0.1667, 0.224], ["Ga", 0.5, 0.5, 0.224], ["Ga", 0.6667, 0.8333, 0.224], ["Ga", 0.5, 0.0, 0.224], ["Ga", 0.6667, 0.3333, 0.224], ["Ga", 0.8333, 0.6667, 0.224], ["Ga", 0.8333, 0.1667, 0.224], ["N", 0.1667, 0.6667, 0.2378], ["N", 0.3333, 1.0, 0.2378], ["N", 0.1667, 0.1667, 0.2378], ["N", 0.3333, 0.5, 0.2378], ["N", 0.5, 0.8333, 0.2378], ["N", 0.5, 0.3333, 0.2378], ["N", 0.6667, 0.6667, 0.2378], ["N", 0.8333, 1.0, 0.2378], ["N", 0.6667, 0.1667, 0.2378], ["N", 0.8333, 0.5, 0.2378], ["N", 0.0, 0.8333, 0.2378], ["N", 1.0, 0.3333, 0.2378], ["H", 0.3333, 1.0, 0.2598], ["H", 0.1667, 0.1667, 0.2598], ["H", 0.3333, 0.5, 0.2598], ["H", 0.5, 0.8333, 0.2598], ["H", 0.6667, 0.6667, 0.2598], ["H", 0.6667, 0.1667, 0.2598], ["H", 0.8333, 0.5, 0.2598], ["H", 0.0, 0.8333, 0.2598], ["H", 1.0, 0.3333, 0.2598], ["O", 0.109, 0.7478, 0.8171], ["O", 0.3839, 0.8108, 0.6946], ["O", 0.4465, 0.9604, 0.6441], ["Ta", 0.2714, 0.3578, 0.8664], ["Al", 0.6005, 0.698, 0.9337], ["Ta", 0.5664, 0.2975, 0.8735], ["O", 0.4283, 0.6328, 0.9179], ["O", 0.4986, 0.1997, 0.7462], ["Ta", 0.3656, 0.1888, 0.72], ["N", 0.8276, 0.6626, 0.6515], ["N", 0.102, 0.6364, 0.704], ["O", 0.3083, 0.5432, 0.8666], ["Al", 0.5642, 0.8802, 0.7233], ["Al", 0.2062, 0.1811, 0.8082], ["N", 0.5167, 0.1047, 0.8566], ["O", 0.2538, 0.6211, 0.7982], ["O", 0.2766, 0.1138, 0.6421], ["Ta", 0.9611, 0.4626, 0.7259], ["O", 0.2584, 0.7892, 0.8708], ["N", 0.3174, 0.1667, 0.9561], ["O", 0.2542, 0.0075, 0.8436], ["O", 0.7435, 0.7402, 0.9097], ["O", 0.8242, 0.4832, 0.6914], ["N", 0.7171, 0.3943, 0.8497], ["Al", 0.2972, 0.9761, 0.6599], ["O", 0.9101, 0.7447, 0.7083], ["O", 0.635, 0.1735, 0.9082], ["Al", 0.8126, 0.0179, 0.9474], ["Al", 0.3499, 0.7008, 0.8864], ["Al", 0.0088, 0.3471, 0.658], ["O", 0.515, 0.3687, 0.698], ["O", 0.8853, 0.9431, 0.6907], ["N", 0.1451, 0.8801, 0.687], ["Ta", 0.0315, 0.6644, 0.9392], ["N", 0.1857, 0.344, 0.9577], ["O", 0.4834, 0.0259, 0.9606], ["Al", 0.0951, 0.8983, 0.8255], ["Ta", 0.8735, 0.0059, 0.7662], ["Al", 0.1578, 0.1698, 0.6567], ["N", 0.7098, 0.0006, 0.7507], ["O", 0.6264, 0.3184, 0.9629], ["O", 0.188, 0.6207, 0.9137], ["Ta", 0.5037, 0.5356, 0.7234], ["Ta", 0.2632, 0.8501, 0.7178], ["Al", 0.839, 0.6744, 0.7437], ["N", 0.099, 0.4334, 0.7476], ["O", 0.7817, 0.2841, 0.7363], ["O", 0.3919, 0.0761, 0.6924], ["O", 0.8044, 0.1515, 0.9635], ["O", 0.5649, 0.5482, 0.9572], ["N", 0.1716, 0.1669, 0.6964], ["O", 0.6704, 0.8768, 0.6428], ["O", 0.2128, 0.332, 0.7957], ["Ta", 0.0189, 0.6809, 0.6733], ["Ta", 0.6672, 0.4677, 0.6707], ["O", 0.88, 0.9484, 0.8618], ["O", 0.6515, 0.343, 0.6431], ["Ta", 0.8737, 0.3634, 0.8432], ["O", 0.8666, 0.8346, 0.7591], ["O", 0.0783, 0.0088, 0.8023], ["O", 0.8717, 0.0613, 0.8043], ["O", 0.3623, 0.0652, 0.9051], ["Ta", 0.4555, 0.1001, 0.8155], ["Ta", 0.1635, 0.1712, 0.9379], ["O", 0.4699, 0.9615, 0.7377], ["Al", 0.0854, 0.6963, 0.8556], ["Ta", 0.4837, 0.1579, 0.9366], ["Ta", 0.1454, 0.3157, 0.7177], ["Al", 0.3466, 0.4987, 0.6587], ["O", 0.1471, 0.8171, 0.9607], ["O", 0.2083, 0.0121, 0.7342], ["O", 0.0628, 0.5192, 0.9601], ["O", 0.5156, 0.8685, 0.8835], ["O", 0.6272, 0.1686, 0.7944], ["O", 0.218, 0.2932, 0.9046], ["Ta", 0.6331, 0.1344, 0.7541], ["Ta", 0.9178, 0.8514, 0.8898], ["O", 0.3717, 0.1991, 0.8028], ["O", 0.0109, 0.5194, 0.863], ["O", 0.3203, 0.475, 0.6963], ["O", 0.6318, 0.6288, 0.6897], ["O", 0.997, 0.7267, 0.9045], ["Al", 0.5002, 0.8495, 0.6632], ["O", 0.6818, 0.8434, 0.9592], ["N", 0.9549, 0.3783, 0.8073], ["O", 0.387, 0.6702, 0.6454], ["O", 0.0537, 0.0069, 0.9103], ["O", 0.3492, 0.3533, 0.7387], ["O", 0.5829, 0.3708, 0.9137], ["O", 0.3786, 0.923, 0.8017], ["O", 0.6561, 0.5626, 0.7449], ["Al", 0.8021, 0.7639, 0.6819], ["O", 0.0237, 0.1463, 0.7452], ["O", 0.488, 0.4769, 0.645], ["N", 0.1749, 0.3448, 0.6451], ["O", 0.3497, 0.6698, 0.967], ["O", 0.1616, 0.7997, 0.6415], ["Al", 0.9258, 0.0973, 0.8401], ["O", 0.8556, 0.1811, 0.647], ["Ta", 0.6702, 0.0552, 0.8846], ["Al", 0.6707, 0.4764, 0.9441], ["Al", 0.3397, 0.9758, 0.8717], ["O", 0.5083, 0.7021, 0.732], ["O", 0.9916, 0.0403, 0.6429], ["Al", 0.2344, 0.7644, 0.7909], ["O", 0.9921, 0.796, 0.8559], ["O", 0.9868, 0.0463, 0.9605], ["O", 0.2053, 0.7778, 0.7548], ["O", 0.9145, 0.5693, 0.7504], ["O", 0.1217, 0.2078, 0.8438], ["O", 0.7775, 0.021, 0.9112], ["O", 0.0079, 0.5021, 0.6456], ["Al", 0.0632, 0.9728, 0.7065], ["Al", 0.8064, 0.0133, 0.6656], ["N", 0.8516, 0.6079, 0.9567], ["Ta", 0.2488, 0.5346, 0.9411], ["Ta", 0.1289, 0.4384, 0.7883], ["N", 0.011, 0.3353, 0.6968], ["N", 0.8273, 0.1748, 0.8583], ["O", 0.6461, 0.9493, 0.6891], ["N", 0.4268, 0.341, 0.8603]]}, "definitions": "The barrier for holes is the channel's valence edge less the insulator's, and that for electrons is the insulator's conduction edge less the channel's. By our own rule, the glass's valence edge passes over one filled level for every 20 anions, which in oxides usually puts it 0.2 to 0.7 eV under the highest, and with nitrogen can put it further. Its conduction edge passes over up to as many empty levels that are spread over fewer than ten atoms.", "notes_on_the_results": {"known_limit": "Against 12 measured cases on GaN and SiC, ten of this method's conduction edges were within about 0.8 eV, as often high as low. MgO's was about 3 eV too low, and that of an oxide of Al and Ti 1.5 eV too high. So a change in the barrier for electrons between insulators was no better than predicting none. "}, "run_times": ["r²SCAN and HSE06 on the channel's crystal (4 atoms): 11 s on 16 vCPUs (Intel Xeon).", "melt, quench and vibrations of the glass with PET-MAD, 6 runs (107 atoms): 2,196 to 2,547 s each on 4 vCPUs (AMD EPYC).", "r²SCAN relaxation of the glass in the DFT code, 6 runs (107 atoms): 166 to 390 s each on 16 vCPUs (AMD EPYC, Intel Xeon).", "levels of the glass in the DFT code, once with HSE06 and twice with dielectric-dependent PBE0, 6 runs (107 atoms): 155 to 775 s each on 16 vCPUs (AMD EPYC, Intel Xeon).", "melt and quench of the insulator on the channel with PET-MAD, 10 runs (289 atoms): 1,052 to 3,709 s each on 16 vCPUs (AMD EPYC, Intel Xeon).", "r²SCAN relaxation of the stack in the DFT code, 10 runs (379 atoms): 379 to 1,660 s each on 16 vCPUs (AMD EPYC, Intel Xeon)."]}